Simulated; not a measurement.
{"formula": "V6NiPt", "space_group": "Pm-3", "property": "electric field gradients and quadrupole couplings", "method": {"name": "r²SCAN", "program": "our DFT code", "known_error": "In our tests on 74 crystals, none a known magnet or with a U, 83 quadrupole couplings lay typically 10% from the measured ones, but small ones can be far off, and in four salts with nearly degenerate d orbitals Fe's Mössbauer splittings were mostly 1.6 to 3 times too large."}, "notes": ["The gradients are for atoms at rest. Vzz is the tensor's principal value of largest size. A coupling is the size of eQVzz/h, for the isotope's tabulated quadrupole moment Q (Stone, IAEA, INDC(NDS)-0833, 2021).", "Spin–orbit coupling is left out, which can move the gradients at and beside Pt. In our tests it moved some heavy elements' by next to nothing, and Bi's in Bi₂Se₃ by over half.", "The gradient at Ni is less sure than the known error says. In our repeats of gradients over 0.3 × 10²¹ V/m² that passed our other checks, our DFT code's and VASP's sizes differed by over a quarter at 17 of 48 sites of Ni and 12 of 44 of Ir, against 4% of all others."], "caution": "Some of these results are doubtful; see the notes after them.", "values": {"sites": {"V": {"Vzz_1e21_V_per_m2": 1.95, "asymmetry": 0.82, "Vzz_axis": "along ⟨100⟩ (towards a neighbouring V)", "isotope": "51V", "quadrupole_coupling_size_MHz": 2.45, "highest_NQR_line_MHz": 0.488}, "Ni": {"Vzz_1e21_V_per_m2": 0.27, "asymmetry": 0.71, "isotope": "61Ni", "quadrupole_coupling_size_MHz": 1.07, "highest_NQR_line_MHz": 0.578}, "Pt": {"Vzz_1e21_V_per_m2": null}}}, "structure": {"cell": {"a": 4.722}, "sites": [["V", "6f", 0.245, 0, 0.5], ["Ni", "1a", 0, 0, 0], ["Pt", "1b", 0.5, 0.5, 0.5]], "relaxed_in": "r²SCAN", "starting_structure": "a calculated one from the Open Quantum Materials Database"}, "ground_state": {"method": "r²SCAN", "program": "our DFT code", "energy_above_hull_meV_per_atom": 21, "magnetic_order": "antiferromagnetic"}, "notes_on_the_results": {"notes": ["In 10²¹ V/m², Vzz comes out as +0.58 (asymmetry 0.36) at Pt. That isn't given as a value, since this run lacks the harder PAW data that we use for that element.", "By Löwdin's projections, V's d orbitals hold 4.01 electrons, and dxy + dx²−y² − (dxz + dyz)/2 − dz² is −0.36, with z along the axis of Vzz. These counts move charge from anions to cations, so they compare only between sites with like neighbours, and to about 0.03 electron. A positive imbalance makes Vzz more positive, but uneven p orbitals, which aren't counted, often outweigh it.", "At Ni, a coarser mesh of k-points may change the gradient by up to a quarter, or by 0.04 × 10²¹ V/m² where it is small.", "The gradients are those of the magnetic state, whose order, uneven filling of the orbitals or slight distortion can give a site a gradient or an asymmetry that the structure's symmetry forbids. Where it makes a site's atoms differ, the largest is given. Vzz runs from +1.65 to +1.95 at V. An NQR line leaves out the hyperfine field of that order, which would split it.", "Where the asymmetry is near 1, Vzz's sign and axis say little.", "The remaining notes are on the crystal's structure and ground state.", "DFT often gives a metal weak moments that the real one lacks, so this one's may not be real."]}, "run_times": {"this_property": ["Our DFT code, r²SCAN single point with electric field gradients, 2 runs (8 atoms, spin-polarised): 6.2 min (1,764 k-points) and 10 min (3,456 k-points) on 16 vCPUs (AMD EPYC).", "Our DFT code, r²SCAN single point (8 atoms, 896 k-points, spin-polarised): 2.5 min on 16 vCPUs (AMD EPYC).", "Together these used 5.1 vCPU-hours."]}}